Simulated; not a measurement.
{"formula": "Sc2Pd3Zn2", "space_group": "C2/m", "property": "electric field gradients and quadrupole couplings", "method": {"name": "r²SCAN", "program": "our DFT code", "known_error": "In our tests on 74 crystals, 83 quadrupole couplings of various elements lay typically 10% from the measured ones, and within 25% four times in five, though small ones can be far off."}, "notes": ["The gradients are for atoms at rest. Vzz is the tensor's principal value of largest size. A coupling is the size of eQVzz/h, for the isotope's tabulated quadrupole moment Q (Stone, IAEA, INDC(NDS)-0833, 2021). A site's number counts its element's sites in the structure's order."], "caution": "Some of these results are doubtful; see the notes after them.", "values": {"sites": {"Sc": {"Vzz_1e21_V_per_m2": 3.3, "asymmetry": 0.25, "Vzz_axis": "at 71° to its shortest bond (to Pd)", "isotope": "45Sc", "quadrupole_coupling_size_MHz": 17.5, "highest_NQR_line_MHz": 3.74}, "Pd1": {"Vzz_1e21_V_per_m2": -6.93, "asymmetry": 0.37, "isotope": "105Pd", "quadrupole_coupling_size_MHz": 111, "highest_NQR_line_MHz": 32.3}, "Pd2": {"Vzz_1e21_V_per_m2": -4.1, "asymmetry": 0.48, "isotope": "105Pd", "quadrupole_coupling_size_MHz": 65.5, "highest_NQR_line_MHz": 18.9}, "Zn": {"Vzz_1e21_V_per_m2": -4.89, "asymmetry": 0.82, "isotope": "67Zn", "quadrupole_coupling_size_MHz": 14.4, "highest_NQR_line_MHz": 3.93}}}, "structure": {"cell": {"a": 7.885, "b": 4.598, "c": 7.501, "beta": 121.28}, "sites": [["Sc", "4i", 0.2519, 0, 0.8306], ["Pd", "2a", 0, 0, 0], ["Pd", "4i", 0.4595, 0, 0.2686], ["Zn", "4i", 0.196, 0, 0.3966]], "relaxed_in": "r²SCAN", "starting_structure": "a calculated one from the Alexandria database"}, "ground_state": {"method": "r²SCAN", "program": "our DFT code", "energy_above_hull_meV_per_atom": 43, "magnetic_order": "none"}, "notes_on_the_results": {"notes": ["The gradient at Pd1 and Pd2 is what is left of large parts that cancel. In our repeats of gradients over 0.3 × 10²¹ V/m² that passed our other checks, our DFT code's and VASP's sizes differed by over a quarter at 3 of 36 sites of Pd and 12 of 55 of Pt.", "At Pd1, Pd2 and Zn, a coarser mesh of k-points may change the gradient by up to a quarter, or by 0.04 × 10²¹ V/m² where it is small.", "Where the asymmetry is near 1, Vzz's sign and axis say little."]}, "run_times": {"this_property": ["Our DFT code, r²SCAN single point with electric field gradients, 2 runs (7 atoms): 21 s (1,728 k-points) and 35 s (3,375 k-points) on 16 vCPUs (AMD EPYC)."]}}